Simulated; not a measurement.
{"material": "amorphous As₃₀Te₅₆Se₁₄", "nominal_atomic_percent": {"As": 30.0, "Se": 14.0, "Te": 56.0}, "how_its_cells_were_made": "A learned potential (a NEP) cooled 6 melts of about 100 atoms (starting temperature 1200 K) at 0.7 K/ps, under 0.3 GPa, and another, PET-MAD, annealed them. VASP, in r²SCAN+rVV10 without spin, then relaxed each glass's atoms and volume at 0 K. The melts were cooled under a load, which was chosen to bring six trial glasses near their measured densities. So fast a quench leaves more disorder than a real glass has, and the composition may really crystallise or unmix.", "cell": "Number 6 of 6. One cell's values scatter about the glass's.", "atoms_in_the_cell": {"As": 30, "Se": 14, "Te": 56}, "structure": {"method": "A learned potential's quench, last relaxed in r²SCAN+rVV10 by our DFT code.", "cubic_cell_side_angstrom": 14.852, "positions_angstrom": {"As": [[4.5, 2.92, 3.84], [7.27, 12.28, 0.07], [9.2, 11.11, 3.39], [4.48, 4.76, 14.25], [10.9, 10.95, 12.0], [4.97, 13.62, 8.29], [1.26, 10.68, 13.39], [11.24, 1.53, 10.11], [2.75, 0.62, 6.69], [12.05, 13.08, 5.11], [11.01, 7.7, 6.63], [13.54, 2.89, 14.04], [14.6, 0.68, 14.28], [11.11, 2.46, 14.02], [4.87, 8.43, 11.36], [10.03, 7.73, 3.02], [6.5, 11.68, 8.14], [0.14, 9.71, 2.01], [12.96, 11.92, 0.09], [10.93, 3.73, 7.6], [6.67, 5.26, 13.22], [6.04, 4.6, 4.79], [1.55, 7.42, 11.8], [7.19, 3.13, 6.43], [3.06, 4.66, 2.72], [3.64, 10.56, 1.89], [9.24, 4.43, 5.93], [9.05, 10.62, 5.82], [0.37, 5.98, 0.53], [10.29, 5.07, 9.59]], "Se": [[4.67, 5.92, 1.46], [11.21, 9.84, 2.95], [3.41, 7.98, 13.28], [4.8, 14.41, 6.02], [10.17, 13.28, 3.57], [14.31, 12.33, 13.0], [2.14, 8.59, 1.59], [7.65, 4.7, 3.0], [7.57, 12.47, 6.14], [14.19, 3.88, 1.29], [12.52, 1.9, 4.26], [11.21, 11.4, 6.59], [10.7, 12.15, 14.07], [14.65, 8.89, 12.59]], "Te": [[12.37, 5.49, 6.32], [4.01, 13.68, 2.4], [0.86, 12.2, 2.16], [5.34, 6.0, 10.41], [14.34, 8.87, 4.75], [1.49, 4.6, 9.6], [13.11, 14.35, 1.42], [0.28, 2.04, 8.57], [1.02, 0.04, 4.72], [6.8, 0.4, 9.33], [2.61, 11.35, 11.29], [4.87, 11.57, 13.9], [0.82, 5.14, 12.89], [8.25, 1.29, 4.91], [7.47, 2.2, 2.31], [11.82, 8.5, 9.14], [10.21, 14.13, 9.08], [4.11, 10.56, 4.79], [12.95, 7.34, 0.19], [6.31, 8.77, 4.4], [13.94, 6.57, 9.46], [12.47, 4.84, 11.09], [11.98, 6.05, 2.53], [9.45, 8.01, 0.44], [14.05, 14.23, 7.76], [4.87, 2.38, 9.45], [14.2, 10.41, 8.6], [1.4, 12.02, 5.36], [1.53, 12.51, 8.15], [1.8, 1.79, 0.63], [0.24, 6.32, 4.02], [7.71, 14.13, 13.07], [0.85, 8.53, 7.28], [6.18, 2.69, 14.04], [5.98, 9.38, 1.67], [8.6, 6.75, 7.06], [3.07, 3.17, 6.04], [3.44, 14.52, 14.66], [8.22, 9.25, 9.58], [8.96, 5.39, 14.6], [9.01, 7.5, 11.58], [5.39, 13.24, 11.67], [2.99, 6.5, 4.6], [14.83, 2.73, 5.14], [9.1, 2.97, 10.64], [1.14, 0.62, 10.9], [4.63, 9.93, 7.59], [3.49, 6.07, 8.35], [3.42, 1.95, 11.75], [6.78, 13.79, 2.21], [10.63, 0.9, 1.2], [6.84, 8.34, 13.14], [11.56, 0.61, 6.32], [8.41, 11.52, 11.3], [12.22, 12.69, 10.37], [11.63, 0.41, 12.48]]}}, "density": {"method": "The volume that VASP's r²SCAN+rVV10 gave after the learned potential's quench.", "known_error": "It was about 4% under the measured density in 32 chalcogenide glasses and films.", "g_per_cm3": 5.32}, "thermal_conductivity": {"method": "Calculated by the harmonic theory of Allen and Feldman, in r²SCAN+rVV10 without spin, by our plane-wave PAW DFT code. That relaxed the cell's atoms again at its volume, to 0.003 eV/Å, and found its force constants by perturbation theory, at 300 eV and Γ. They were interpolated to 4×4×4 wavevectors. The long-ranged forces of the Born charges are left out in this cell, where the filled and empty levels at that k-point, which may be a defect's, lie within 0.5 eV, and the levels there are smeared by 0.05 eV. A mode's diffusivity sums its couplings to the others by the heat flux, and we gave that sum's delta function a Gaussian's standard deviation of 0.3 meV, which is four spacings of the lower half of the modes. The modes have Bose–Einstein statistics, and the structure is frozen at every temperature. Anharmonicity, the long free paths of sound waves, any electrons' heat and a film's interfaces are left out.", "known_error": "It usually reads low, and it failed its check on changes. For about 35 chalcogenide glasses and films at room temperature, it gave a median of about 0.75 of the measured value, and 0.6 to 1.15 for eight in ten. Most bulk selenides read about 0.7, as did Ge₂Sb₂Te₅, the best-measured film, while one laboratory's films and two Te-rich glasses mostly read high. It followed the changes among bulk Ge–Ga–Se glasses, but among like tellurides it did worse than assuming none. Other temperatures are unchecked, and many such glasses soften or crystallise below 600 K.", "cautions": ["Some of these results are doubtful; see the notes after them."], "at_300_k_w_per_m_k": 0.13, "along_x_y_and_z_at_300_k_w_per_m_k": [0.137, 0.132, 0.121], "by_temperature_w_per_m_k": {"100 K": 0.123, "150 K": 0.127, "200 K": 0.129, "250 K": 0.13, "300 K": 0.13, "400 K": 0.131, "500 K": 0.131, "600 K": 0.131}, "notes_on_the_results": {"cautions": ["In this cell, some interpolated modes away from Γ are imaginary, and are left out."]}}, "run_times": ["r²SCAN+rVV10 relaxation, perturbation theory and Allen–Feldman sums in our DFT code (100 atoms): 2,928 s on 16 vCPUs (AMD EPYC)."]}